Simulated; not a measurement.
{"material": "Al(001) on CoSi₂(111) (fluorite structure)", "family": "metal films on ceramics with which they would react", "design": {"metal": "Al(001)", "substrate": "CoSi2(111)"}, "interface": "Al(001) on CoSi₂(111) (fluorite structure)", "metal_structure": "fcc", "model": "A clean film on a clean face, at 0 K. It is strained to a common cell with at least six of its atoms to a layer, and never to a smaller one or a multiple of that, even where the two lattices match, so it usually meets the face at many different sites. The work of adhesion is the work to part them, or twice the metal's surface energy if that is less. The contact angle follows from it by the Young–Dupré equation.", "method": "r²SCAN+rVV10 with PAW at 450 eV, in the DFT code. The learned potential PET-MAD searched for the face's reconstruction and the film's placing, and DFT relaxed the lowest that it found, with the ceramic's lower half held and the film's outer layers rigid. There is no dipole correction. Each material's crystal and surface energy, and an insulator's band edges, were calculated once beforehand, and aren't among this design's timed runs.", "check_against_measurements": {"summary": "This method failed its check. On 45 pairs that would react, changes in the work of adhesion were 1.3 J/m² from those of liquid drops, mostly read at second hand, where 0.45 was allowed and predicting none gives 0.94. Under half of the large changes had the right sign. The drops' works were divided by 0.78, for temperature. A real drop lies on the products of its reaction, while this film lies on the unreacted crystal. The angle was not scored, and the height and any barrier are unchecked.", "properties": {}}, "work_of_adhesion_J_per_m2": 2.39, "work_to_part_J_per_m2": 2.42, "work_to_part_before_sides_relax_J_per_m2": 2.81, "work_to_part_by_PET_MAD_J_per_m2": 1.75, "given_back_as_sides_relax_J_per_m2": {"film": 0.26, "ceramic": 0.14}, "contact_angle_degrees": 0, "metal_surface_energy_J_per_m2": 1.2, "ceramic_surface_energy_mean_of_both_faces_J_per_m2": 1.98, "first_layer_above_highest_ceramic_atom_angstrom": 1.92, "first_layer_to_nearest_ceramic_atom": {"Al–Si": {"least_angstrom": 2.43, "mean_angstrom": 2.53, "film_atoms": 11, "film_atoms_near_the_least": 11, "near_means_within_angstrom": 0.35}, "Al–Co": {"least_angstrom": 2.48, "mean_angstrom": 2.78, "film_atoms": 11, "film_atoms_near_the_least": 8, "near_means_within_angstrom": 0.35}}, "in_the_top_angstrom_of_a_cell_of_the_bare_face": "1 Si and 1 Co", "area_angstrom2": 85.4, "film_principal_strains": [0.0369, -0.0592], "angle_as_laid_between_film_shortest_in_plane_bond_and_face_shortest_repeat_degrees": 5.8, "k_mesh": [4, 2, 1], "crystals": ["CoSi₂ is indexed in Fm-3m, with a = 5.308 Å, as DFT relaxed it. It started from the Crystallography Open Database's entry 1008148, which PET-MAD relaxed first."], "structure_relaxed_by_PET_MAD": {"cell_angstrom": [[5.63, 3.25, 0.0], [-3.753, 13.001, 0.0], [0.0, 0.0, 26.534]], "elements": ["Si", "Si", "Si", "Si", "Si", "Si", "Si", "Co", "Co", "Co", "Co", "Co", "Co", "Co", "Si", "Si", "Si", "Si", "Si", "Si", "Si", "Si", "Si", "Si", "Si", "Si", "Si", "Si", "Co", "Co", "Co", "Co", "Co", "Co", "Co", "Si", "Si", "Si", "Si", "Si", "Si", "Si", "Si", "Si", "Si", "Si", "Si", "Si", "Si", "Co", "Co", "Co", "Co", "Co", "Co", "Co", "Si", "Si", "Si", "Si", "Si", "Si", "Si", "Al", "Al", "Al", "Al", "Al", "Al", "Al", "Al", "Al", "Al", "Al", "Al", "Al", "Al", "Al", "Al", "Al", "Al", "Al", "Al", "Al", "Al", "Al", "Al", "Al", "Al", "Al", "Al", "Al", "Al", "Al", "Al", "Al", "Al", "Al", "Al", "Al", "Al", "Al", "Al", "Al", "Al", "Al", "Al"], "positions_angstrom": [[1.881, 11.924, 5.5], [-1.872, 11.924, 5.5], [3.758, 8.673, 5.5], [0.005, 8.673, 5.5], [3.758, 2.173, 5.5], [0.005, 2.173, 5.5], [1.881, 5.423, 5.5], [0.007, 10.841, 6.154], [1.884, 14.092, 6.154], [1.884, 7.591, 6.154], [-1.869, 7.591, 6.154], [1.884, 1.09, 6.154], [3.76, 4.341, 6.154], [0.007, 4.341, 6.154], [-1.869, 9.758, 6.939], [0.008, 13.008, 6.939], [0.008, 6.508, 6.939], [1.884, 9.758, 6.939], [0.008, 0.007, 6.939], [1.884, 3.257, 6.939], [3.761, 6.508, 6.939], [0.0, 10.834, 8.44], [1.877, 14.085, 8.44], [1.877, 7.584, 8.44], [-1.876, 7.584, 8.44], [1.877, 1.084, 8.44], [3.753, 4.334, 8.44], [0.0, 4.334, 8.44], [-1.877, 9.751, 9.237], [0.0, 13.001, 9.237], [0.0, 6.501, 9.237], [1.877, 9.751, 9.237], [0.0, 0.0, 9.237], [1.877, 3.25, 9.237], [3.753, 6.501, 9.237], [1.883, 11.912, 9.961], [-1.867, 11.916, 10.004], [3.746, 8.667, 9.96], [-0.003, 8.666, 10.001], [3.763, 2.17, 10.005], [0.003, 2.178, 10.014], [1.869, 5.424, 9.984], [-1.857, 9.753, 11.508], [0.023, 13.005, 11.496], [-0.034, 6.508, 11.494], [1.835, 9.714, 11.487], [1.92, 16.272, 11.46], [1.895, 3.241, 11.541], [3.743, 6.483, 11.508], [1.875, 11.889, 12.278], [-1.892, 11.949, 12.428], [3.706, 8.628, 12.262], [-0.03, 8.66, 12.417], [0.124, 15.183, 12.381], [0.04, 2.145, 12.459], [1.832, 5.419, 12.319], [0.011, 10.87, 12.913], [1.949, 13.977, 12.958], [1.826, 7.571, 12.954], [-1.936, 7.523, 12.861], [-1.737, 14.112, 12.952], [3.696, 4.4, 12.924], [-0.042, 4.385, 12.911], [4.005, 14.557, 14.861], [2.267, 12.011, 14.75], [6.399, 12.805, 14.893], [3.552, 18.229, 15.269], [1.9, 16.263, 14.191], [5.886, 17.168, 14.88], [3.183, 21.982, 14.795], [1.296, 19.416, 14.976], [5.269, 20.416, 15.342], [1.067, 23.708, 15.03], [5.221, 24.715, 14.729], [6.085, 14.889, 16.833], [4.378, 12.571, 16.887], [2.682, 10.178, 16.89], [5.542, 18.601, 17.141], [3.813, 16.23, 16.99], [2.147, 13.956, 16.913], [5.027, 22.592, 16.92], [3.257, 20.198, 17.041], [1.597, 17.72, 17.063], [2.866, 24.043, 17.02], [1.12, 21.671, 16.961], [4.091, 14.404, 19.039], [2.385, 12.04, 19.039], [6.308, 12.926, 19.039], [3.579, 18.245, 19.039], [1.873, 15.881, 19.039], [5.797, 16.768, 19.039], [3.067, 22.086, 19.039], [1.361, 19.722, 19.039], [5.285, 20.609, 19.039], [0.849, 23.564, 19.039], [4.773, 24.45, 19.039], [6.053, 14.847, 21.034], [4.347, 12.483, 21.034], [2.641, 10.119, 21.034], [5.541, 18.688, 21.034], [3.835, 16.324, 21.034], [2.129, 13.961, 21.034], [5.029, 22.53, 21.034], [3.323, 20.166, 21.034], [1.617, 17.802, 21.034], [2.811, 24.007, 21.034], [1.105, 21.643, 21.034]]}, "structure_relaxed_by_DFT": {"cell_angstrom": [[5.63, 3.25, 0.0], [-3.753, 13.001, 0.0], [0.0, 0.0, 26.534]], "elements": ["Si", "Si", "Si", "Si", "Si", "Si", "Si", "Co", "Co", "Co", "Co", "Co", "Co", "Co", "Si", "Si", "Si", "Si", "Si", "Si", "Si", "Si", "Si", "Si", "Si", "Si", "Si", "Si", "Co", "Co", "Co", "Co", "Co", "Co", "Co", "Si", "Si", "Si", "Si", "Si", "Si", "Si", "Si", "Si", "Si", "Si", "Si", "Si", "Si", "Co", "Co", "Co", "Co", "Co", "Co", "Co", "Si", "Si", "Si", "Si", "Si", "Si", "Si", "Al", "Al", "Al", "Al", "Al", "Al", "Al", "Al", "Al", "Al", "Al", "Al", "Al", "Al", "Al", "Al", "Al", "Al", "Al", "Al", "Al", "Al", "Al", "Al", "Al", "Al", "Al", "Al", "Al", "Al", "Al", "Al", "Al", "Al", "Al", "Al", "Al", "Al", "Al", "Al", "Al", "Al", "Al", "Al"], "positions_angstrom": [[1.881, 11.924, 5.5], [-1.872, 11.924, 5.5], [3.758, 8.673, 5.5], [0.005, 8.673, 5.5], [3.758, 2.173, 5.5], [0.005, 2.173, 5.5], [1.881, 5.423, 5.5], [0.007, 10.841, 6.154], [1.884, 14.092, 6.154], [1.884, 7.591, 6.154], [-1.869, 7.591, 6.154], [1.884, 1.09, 6.154], [3.76, 4.341, 6.154], [0.007, 4.341, 6.154], [-1.869, 9.758, 6.939], [0.008, 13.008, 6.939], [0.008, 6.508, 6.939], [1.884, 9.758, 6.939], [0.008, 0.007, 6.939], [1.884, 3.257, 6.939], [3.761, 6.508, 6.939], [0.0, 10.834, 8.44], [1.877, 14.085, 8.44], [1.877, 7.584, 8.44], [-1.876, 7.584, 8.44], [1.877, 1.084, 8.44], [3.753, 4.334, 8.44], [0.0, 4.334, 8.44], [-1.877, 9.751, 9.237], [0.0, 13.001, 9.237], [0.0, 6.501, 9.237], [1.877, 9.751, 9.237], [0.0, 0.0, 9.237], [1.877, 3.25, 9.237], [3.753, 6.501, 9.237], [1.883, 11.915, 9.954], [-1.87, 11.915, 10.01], [3.749, 8.667, 9.958], [-0.004, 8.666, 10.01], [3.765, 2.17, 10.012], [0.004, 2.179, 10.03], [1.871, 5.422, 9.988], [-1.86, 9.76, 11.487], [0.015, 13.016, 11.475], [-0.038, 6.522, 11.482], [1.828, 9.722, 11.47], [1.911, 16.285, 11.46], [1.897, 3.25, 11.525], [3.75, 6.493, 11.495], [1.868, 11.9, 12.25], [-1.891, 11.95, 12.419], [3.703, 8.645, 12.251], [-0.034, 8.673, 12.425], [0.128, 15.186, 12.393], [0.049, 2.164, 12.477], [1.834, 5.437, 12.319], [0.015, 10.875, 12.875], [1.952, 13.988, 12.922], [1.83, 7.585, 12.913], [-1.942, 7.545, 12.816], [-1.746, 14.111, 12.908], [3.717, 4.404, 12.886], [-0.036, 4.401, 12.887], [4.031, 14.568, 14.818], [2.234, 11.989, 14.706], [6.366, 12.8, 14.85], [3.534, 18.275, 15.183], [1.905, 16.254, 14.216], [5.846, 17.164, 14.807], [3.161, 22.026, 14.79], [1.219, 19.342, 14.87], [5.226, 20.423, 15.274], [0.983, 23.739, 15.006], [5.191, 24.71, 14.713], [6.088, 14.908, 16.792], [4.374, 12.566, 16.881], [2.652, 10.145, 16.85], [5.534, 18.605, 17.062], [3.818, 16.256, 16.912], [2.149, 13.986, 16.8], [5.038, 22.586, 16.894], [3.257, 20.204, 16.984], [1.602, 17.736, 16.97], [2.862, 24.025, 16.917], [1.127, 21.682, 16.877], [4.1, 14.402, 18.952], [2.394, 12.038, 18.952], [6.318, 12.924, 18.952], [3.588, 18.243, 18.952], [1.882, 15.879, 18.952], [5.806, 16.766, 18.952], [3.076, 22.084, 18.952], [1.37, 19.721, 18.952], [5.294, 20.607, 18.952], [0.859, 23.562, 18.952], [4.782, 24.448, 18.952], [6.062, 14.845, 20.947], [4.356, 12.481, 20.947], [2.65, 10.118, 20.947], [5.55, 18.686, 20.947], [3.844, 16.323, 20.947], [2.138, 13.959, 20.947], [5.038, 22.528, 20.947], [3.332, 20.164, 20.947], [1.626, 17.8, 20.947], [2.82, 24.005, 20.947], [1.114, 21.641, 20.947]]}, "work_of_adhesion_is_capped": "The calculated work to part is larger than the metal's own work of cohesion, so the work of adhesion is the latter. The work to part is the interface's, and a margin of under about 0.1 J/m² doesn't settle which would break first.", "notes_on_the_results": {"warnings": ["By PET-MAD's energies of known phases, these two would react, by 0.05 eV an atom. This is their contact before any new phase has grown."]}, "run_times": ["search of a film's placings with PET-MAD (107 atoms): 61 s on 16 vCPUs (AMD EPYC).", "r²SCAN+rVV10 relaxation of a slab, 5 runs (44 to 107 atoms): 26 to 151 s each on 16 vCPUs (AMD EPYC, Intel Xeon)."]}